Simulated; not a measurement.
{"material": "amorphous SiO₂/largely crystalline HfO₂ with an oxide layer of 50% Cs and 50% Gd", "family": "dipole layers between amorphous silica and largely crystalline hafnia", "design": {"dopant": "Gd", "codopant": "Cs", "share": 50}, "added_cations_1e14_per_cm2": {"Cs": 3.63, "Gd": 3.63}, "method": "Learned potentials made this structure. NEP89 quenched the two films, and PET-MAD relaxed them, and then, with every mass set to 25 u, melted the middle of the stack at 5000 K, held it at 3200 K for 4.5 ps, cooled it to 1400 K in 9 ps and then to 100 K, and relaxed it. r²SCAN in VASP at 420 eV (PAW, Γ point, dipole correction) then relaxed it for up to 12 steps, towards 0.12 eV/Å. Atoms tagged 0 stayed where the potentials put them, and those tagged 2 moved as one body. A threshold shift is the vacuum step of a blank, which is the same stack with a layer of HfO₂, less this stack's. The learned potential is poor for open 4f shells, so it melted Y in place of Gd, and only the DFT relaxation tells the two apart. There Gd is trivalent, with its 4f electrons held in the core, so their levels are left out of the gap. Our DFT code has no PAW file of Eu, Gd or Yb with 4f in the core, so VASP calculated these cells. The undoped ones are our DFT code's.", "check_against_measurements": "This method missed its check: for six elements, differences between mean shifts were 0.32 V off, where 0.25 was allowed and predicting no change gives 0.44. That supports a large change's direction, and not its size. The other quantities are unchecked. No measured shift was compared for Cs. Measured with Gd alone, in other stacks: about −0.35 V from a cap of unknown dose, though +0.11 V without the gate's silicon overlayer (Caraveo-Frescas et al., Applied Physics Letters, 2012).", "limits": "There is no silicon channel, gate metal or fixed charge, and the layer was put at the interface by hand. The potentials have no explicit long-range electrostatics. PET-MAD's energies favour large dipoles more than r²SCAN's do, so it probably exaggerates differences between layers. The slab's free faces can set its gap. The melt's height is fixed by an assumed volume for each oxide, which the added thickness mostly repeats.", "note": "This is one small glass. Its step scatters from glass to glass by 0.6 to 1.2 V, depending on the layer, so only the mean of many is a prediction. A state's shares are of its weight inside VASP's PAW spheres, and another division would give other shares.", "zero_of_the_shifts": "The blank only adds HfO₂ to HfO₂, which should shift nothing, yet its vacuum step lies 0.26 ± 0.05 V from that of the stack with no layer, for an unknown cause. So the zero of these shifts is unsure by about that much, and those from the blank were mostly more negative than the measured ones.", "threshold_shift_of_all_cells_V": {"mean": -1.103, "standard_error": 0.09, "cells": 126, "mean_from_the_stack_with_no_layer": -0.842}, "r2SCAN": {"vacuum_step_hafnia_less_silica_eV": -0.74, "slab_gap_eV": 3.881, "highest_filled_state_shares": {"O": 0.92, "Si": 0.0, "Hf": 0.08, "Cs": 0.0, "Gd": 0.0}, "lowest_empty_state_shares": {"O": 0.19, "Si": 0.0, "Hf": 0.8, "Cs": 0.0, "Gd": 0.01}, "threshold_shift_V": -0.935, "largest_force_left_eV_per_angstrom": 0.243, "dopants": {"Cs": {"effective_coordination_number": 6.37, "oxygen_bond_angstrom": 3.096, "share_of_its_oxygens_on_Si": 0.64, "share_of_its_oxygens_on_Hf": 0.52}, "Gd": {"effective_coordination_number": 4.88, "oxygen_bond_angstrom": 2.268, "share_of_its_oxygens_on_Si": 0.67, "share_of_its_oxygens_on_Hf": 0.39}}, "Si_O_Si_bridges": 41, "oxygens_on_one_Si": 14, "O_O_bonds": 0}, "structure_from_the_learned_potentials": {"cell_angstrom": [10.5, 10.5, 30.0], "elements": "O O O Si O O O Si Si Si O O O O Si O O O O O O O O O O Si Si O O O Si Si O Si O O Si O O O Si Si Si O Si O O Si O O O O O O O O Si O Si O O Si Si O Si O Si Si O Si O O O Hf O O Hf O O Hf O O O Hf O O Hf Hf Hf O O Hf Hf O O O Hf Hf O O O O O O O Hf O Hf Hf Hf O O O O O O O Hf O O Hf O O Hf O Hf O O O Hf Hf O Hf O O O O O O O O Hf Hf O Cs O Cs Gd O Gd O O Gd Cs O O O Cs Gd O", "tags": "1001110110101101100000101001101011100010000010100111001000101100001101112212211111121222211122112122221221111212122211112211211111112121122221211111111111111111", "positions_angstrom": [[0.158, 8.452, 12.778], [8.244, 7.063, 5.146], [1.873, 1.411, 6.965], [2.081, 3.592, 11.455], [2.595, 2.707, 12.773], [2.24, 6.157, 10.086], [1.326, 9.439, 7.234], [7.242, 6.39, 10.96], [10.172, 2.844, 9.553], [7.905, 9.722, 8.441], [7.624, 2.336, 12.339], [9.821, 8.393, 6.424], [0.808, 0.105, 14.358], [3.539, 3.881, 10.611], [4.308, 3.884, 6.354], [1.885, 10.374, 11.994], [5.775, 2.635, 10.265], [9.495, 9.501, 8.771], [7.973, 9.884, 5.23], [5.726, 4.216, 5.631], [7.394, 2.097, 5.498], [3.8, 10.243, 7.459], [3.418, 1.503, 14.936], [7.485, 3.846, 7.547], [7.422, 5.896, 9.364], [7.238, 3.66, 5.934], [0.405, 1.994, 6.714], [1.613, 4.967, 12.124], [5.992, 5.586, 11.586], [1.698, 5.361, 7.701], [6.058, 9.443, 10.85], [2.68, 9.256, 8.082], [1.121, 2.962, 10.309], [2.815, 9.376, 11.101], [9.237, 1.92, 10.455], [7.784, 0.582, 7.56], [1.443, 4.853, 6.17], [3.001, 4.612, 5.66], [5.038, 1.892, 12.729], [8.394, 4.509, 5.156], [8.338, 4.94, 8.405], [3.43, 1.327, 7.354], [1.965, 6.646, 8.64], [0.536, 7.417, 8.697], [0.505, 10.02, 12.897], [4.382, 4.26, 7.958], [9.493, 4.304, 9.377], [0.031, 8.687, 7.827], [7.431, 8.528, 7.402], [2.281, 9.627, 9.596], [6.574, 0.211, 11.712], [8.72, 6.351, 11.608], [0.649, 3.451, 6.077], [0.347, 5.81, 5.367], [6.673, 9.821, 9.425], [4.195, 2.248, 6.267], [9.213, 5.822, 5.682], [9.158, 5.789, 7.309], [6.234, 1.82, 11.65], [9.852, 1.128, 5.834], [6.634, 7.981, 11.188], [3.945, 2.47, 13.751], [8.248, 0.815, 6.006], [3.086, 7.684, 8.021], [8.273, 8.459, 5.987], [10.147, 2.132, 8.11], [3.694, 7.84, 17.779], [4.465, 3.244, 9.384], [3.798, 1.894, 8.827], [9.202, 1.854, 12.074], [2.647, 7.922, 11.727], [4.444, 9.576, 11.002], [9.152, 1.108, 22.578], [5.229, 9.944, 23.279], [5.157, 2.665, 20.763], [3.955, 2.802, 24.477], [5.428, 6.265, 22.967], [0.016, 9.736, 20.528], [9.389, 7.999, 22.119], [3.669, 4.264, 20.257], [3.821, 6.764, 16.605], [9.951, 3.522, 18.503], [8.233, 10.45, 17.56], [2.848, 7.827, 24.223], [2.766, 1.176, 18.616], [1.06, 4.478, 22.784], [5.322, 2.732, 22.936], [7.782, 1.065, 24.115], [0.391, 6.474, 22.766], [7.004, 2.526, 17.084], [2.987, 9.291, 17.352], [6.191, 2.858, 18.838], [2.608, 4.48, 24.086], [3.409, 9.782, 24.672], [8.941, 3.999, 22.292], [7.087, 6.991, 21.89], [10.49, 2.676, 23.044], [3.955, 0.92, 20.413], [6.028, 8.213, 23.768], [6.877, 6.052, 24.464], [3.814, 4.385, 22.441], [6.343, 4.45, 22.56], [2.007, 4.444, 19.221], [8.742, 9.586, 24.077], [1.154, 8.422, 23.314], [8.919, 3.828, 20.234], [5.404, 0.807, 18.837], [9.873, 7.792, 20.011], [8.922, 1.844, 17.567], [8.003, 7.686, 23.638], [7.983, 2.178, 19.604], [9.151, 2.735, 24.596], [7.01, 4.611, 19.437], [1.477, 2.81, 24.649], [1.579, 6.236, 24.528], [1.132, 0.819, 23.108], [2.661, 9.76, 20.36], [1.216, 2.634, 19.298], [4.648, 3.745, 14.468], [4.863, 6.196, 20.709], [10.24, 9.915, 22.515], [3.882, 7.855, 22.565], [7.76, 8.175, 19.242], [6.894, 6.523, 19.993], [6.166, 0.122, 24.854], [6.628, 9.707, 18.313], [9.642, 2.354, 15.842], [0.901, 6.851, 20.9], [2.673, 2.493, 20.753], [3.872, 8.119, 20.543], [3.53, 5.15, 15.363], [5.676, 9.765, 16.609], [7.914, 4.378, 23.962], [5.136, 9.646, 21.047], [6.445, 1.003, 22.55], [0.201, 8.355, 18.3], [1.894, 4.177, 15.447], [6.676, 2.817, 24.445], [9.307, 6.111, 23.974], [3.832, 1.005, 22.601], [4.033, 6.093, 24.486], [1.326, 9.888, 18.787], [2.708, 1.201, 24.247], [8.94, 5.958, 20.052], [0.243, 5.798, 17.074], [9.625, 0.304, 12.375], [7.7, 4.336, 14.394], [0.4, 6.75, 11.491], [3.552, 6.225, 13.811], [0.88, 2.309, 14.632], [0.05, 2.683, 20.896], [10.143, 2.833, 12.902], [4.116, 0.729, 16.911], [3.566, 8.972, 14.355], [2.767, 7.377, 19.014], [0.279, 0.998, 18.272], [5.115, 8.075, 18.688], [8.107, 9.586, 14.667], [3.829, 6.036, 11.711], [4.502, 3.859, 18.466]]}, "structure_after_r2SCAN": {"cell_angstrom": [10.5, 10.5, 30.0], "elements": "O O O Si O O O Si Si Si O O O O Si O O O O O O O O O O Si Si O O O Si Si O Si O O Si O O O Si Si Si O Si O O Si O O O O O O O O Si O Si O O Si Si O Si O Si Si O Si O O O Hf O O Hf O O Hf O O O Hf O O Hf Hf Hf O O Hf Hf O O O Hf Hf O O O O O O O Hf O Hf Hf Hf O O O O O O O Hf O O Hf O O Hf O Hf O O O Hf Hf O Hf O O O O O O O O Hf Hf O Cs O Cs Gd O Gd O O Gd Cs O O O Cs Gd O", "tags": "1001110110101101100000101001101011100010000010100111001000101100001101112212211111121222211122112122221221111212122211112211211111112121122221211111111111111111", "positions_angstrom": [[0.197, 8.531, 12.864], [8.244, 7.063, 5.146], [1.873, 1.411, 6.965], [2.068, 3.685, 11.424], [2.583, 2.836, 12.745], [2.273, 6.218, 10.098], [1.326, 9.439, 7.234], [7.192, 6.422, 10.933], [10.168, 2.85, 9.552], [7.905, 9.722, 8.441], [7.613, 2.36, 12.331], [9.821, 8.393, 6.424], [0.775, 0.242, 14.394], [3.528, 3.934, 10.584], [4.308, 3.884, 6.354], [1.842, 10.461, 11.99], [5.752, 2.643, 10.277], [9.495, 9.501, 8.771], [7.973, 9.884, 5.23], [5.726, 4.216, 5.631], [7.394, 2.097, 5.498], [3.8, 10.243, 7.459], [3.283, 1.638, 14.87], [7.485, 3.846, 7.547], [7.398, 5.902, 9.344], [7.238, 3.66, 5.934], [0.405, 1.994, 6.714], [1.584, 5.053, 12.109], [6.04, 5.532, 11.62], [1.698, 5.361, 7.701], [5.991, 9.492, 10.852], [2.68, 9.256, 8.082], [1.116, 3.013, 10.294], [2.779, 9.466, 11.098], [9.25, 1.916, 10.457], [7.784, 0.582, 7.56], [1.443, 4.853, 6.17], [3.001, 4.612, 5.66], [5.039, 2.019, 12.785], [8.394, 4.509, 5.156], [8.338, 4.94, 8.405], [3.43, 1.327, 7.354], [1.965, 6.646, 8.64], [0.536, 7.417, 8.697], [0.494, 10.11, 12.952], [4.382, 4.26, 7.958], [9.475, 4.304, 9.381], [0.031, 8.687, 7.827], [7.431, 8.528, 7.402], [2.227, 9.636, 9.585], [6.499, 0.238, 11.758], [8.678, 6.536, 11.544], [0.649, 3.451, 6.077], [0.347, 5.81, 5.367], [6.733, 9.834, 9.481], [4.195, 2.248, 6.267], [9.213, 5.822, 5.682], [9.158, 5.789, 7.309], [6.2, 1.863, 11.684], [9.852, 1.128, 5.834], [6.392, 7.953, 11.149], [3.896, 2.618, 13.75], [8.248, 0.815, 6.006], [3.086, 7.684, 8.021], [8.273, 8.459, 5.987], [10.147, 2.132, 8.11], [3.522, 8.147, 17.792], [4.452, 3.255, 9.388], [3.798, 1.894, 8.827], [9.185, 1.895, 12.077], [2.673, 8.02, 11.757], [4.387, 9.735, 10.923], [8.88, 1.587, 22.524], [4.957, 10.424, 23.225], [4.9, 3.148, 20.695], [3.683, 3.281, 24.423], [5.156, 6.744, 22.912], [-0.2, 10.2, 20.487], [9.118, 8.492, 22.066], [3.458, 4.742, 20.187], [3.68, 7.058, 16.628], [9.729, 3.992, 18.452], [8.008, 10.943, 17.713], [2.576, 8.307, 24.169], [2.531, 1.58, 18.602], [0.788, 4.957, 22.73], [5.05, 3.211, 22.882], [7.51, 1.544, 24.06], [0.119, 6.954, 22.712], [6.859, 3.05, 17.065], [2.808, 9.594, 17.367], [5.982, 3.325, 18.799], [2.336, 4.96, 24.032], [3.137, 10.262, 24.618], [8.667, 4.469, 22.241], [6.825, 7.462, 21.851], [10.218, 3.155, 22.989], [3.71, 1.388, 20.371], [5.756, 8.693, 23.714], [6.605, 6.532, 24.41], [3.543, 4.864, 22.387], [6.071, 4.93, 22.505], [1.801, 4.884, 19.155], [8.47, 10.066, 24.023], [0.882, 8.902, 23.26], [8.693, 4.32, 20.19], [5.181, 1.289, 18.823], [9.613, 8.26, 19.978], [8.724, 2.309, 17.577], [7.731, 8.166, 23.584], [7.752, 2.671, 19.586], [8.879, 3.214, 24.542], [6.768, 5.074, 19.433], [1.205, 3.29, 24.594], [1.307, 6.716, 24.473], [0.86, 1.298, 23.054], [2.449, 10.19, 20.312], [0.988, 3.093, 19.275], [4.569, 3.867, 14.534], [4.631, 6.635, 20.704], [9.968, 10.394, 22.461], [3.61, 8.334, 22.511], [7.548, 8.64, 19.284], [6.634, 6.981, 19.968], [5.894, 0.601, 24.8], [6.414, 10.163, 18.425], [9.466, 2.547, 15.792], [0.64, 7.331, 20.863], [2.448, 2.964, 20.687], [3.645, 8.573, 20.514], [3.53, 5.293, 15.521], [5.561, 10.13, 16.685], [7.642, 4.858, 23.908], [4.912, 10.112, 20.986], [6.174, 1.483, 22.496], [-0.022, 8.803, 18.278], [1.882, 4.362, 15.545], [6.404, 3.297, 24.39], [9.035, 6.59, 23.92], [3.56, 1.485, 22.546], [3.761, 6.572, 24.431], [1.077, 10.338, 18.791], [2.436, 1.681, 24.193], [8.689, 6.43, 20.016], [0.224, 6.266, 17.013], [9.594, 0.352, 12.417], [7.585, 4.512, 14.325], [0.395, 6.864, 11.493], [3.584, 6.304, 13.912], [0.811, 2.473, 14.682], [-0.185, 3.182, 20.858], [10.127, 2.902, 12.87], [3.893, 1.025, 16.896], [3.633, 9.123, 14.36], [2.608, 7.682, 19.038], [0.065, 1.46, 18.259], [4.938, 8.45, 18.706], [8.121, 10.02, 14.926], [3.867, 6.122, 11.785], [4.31, 4.358, 18.362]]}, "run_times": ["melt and quench of 2 cells with the learned potential PET-MAD, 64 runs (160 atoms): 2,176 to 5,678 s each on 4 vCPUs (AMD EPYC, Intel Xeon).", "r²SCAN relaxation in VASP, 126 runs (160 atoms): 1,190 to 7,216 s each on 16 vCPUs (AMD EPYC, Intel Xeon).", "HSE06 single point in VASP, 4 runs (160 atoms): 1,273 to 1,780 s each on 16 vCPUs (AMD EPYC, Intel Xeon)."]}